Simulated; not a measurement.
{"subject": "A step of wet etching: the Ge–H bond of GeH(GeH₃)₂–H, attacked in water by H₂O₂, as an oxidant, with 6 further water molecules", "context": "The cluster is a free molecule that stands for one site of germanium, with no lattice to hold it. The etchant is met in peroxide baths. Clusters and etchants are crossed systematically, so this needn't be a workable etch, and one step's rate isn't a film's etch rate.", "cluster_smiles": "[GeH3][GeH:1]([GeH3])[H:2]", "etchant_smiles": "[OH:3][OH:4]", "numbered_atoms": "1 is the centre, 2 leaves it, and 3 or an atom like it attacks, and parts from 4. Protons on N, O, S and halogens are free to move, so the names are of the starting forms.", "total_charge": 0, "method": {"search": "A learned potential (OrbMol-v2), with a correction for the solvent that we fitted to DFT, searched at random for the complexes, intermediates and saddles, with protons passing directly or by way of the other molecules. It kept only paths on which the named etchant breaks the named bond, though a water may bind the centre too, and which leave the cluster's other bonds whole. So an attack by another of the molecules, on another bond or on a capping group may be faster. Most of that search ran on a quicker network that we taught to copy the potential, which then refined the lowest. All structures are closed shells, so no path by way of radicals, or of the solid's own electrons and holes, was searched.", "structures_and_vibrations": "B3LYP-D4 in PySCF, in a C-PCM continuum of water with SMD's radii (but at least 2 Å for metals), then converged the lowest candidates, followed each saddle downhill to both its ends by relaxations in short steps, and gave the vibrations, by differences of its forces. Its basis is def2-SVP on H to F, and def2-TZVP on heavier atoms without the main groups' f functions, with diffuse functions on N, chalcogens and halogens. Every structure, vibration and energy here is from DFT or beyond. ", "energies": "Final energies are single points by PySCF, in the def2-TZVPD basis with density fitting, in SMD's continuum of water at 25 °C, with SMD18's radii for Br and I and at least 2 Å for each metal. Elements past Kr have def2's scalar-relativistic core potentials, and there is no other relativity, no spin–orbit coupling and no counterpoise correction. The second continuum is C-PCM, with 1.2 times the van der Waals radii (1.32 Å for H, and at least 2.4 Å for metals) and no surface tensions. The values in a vacuum are on the same structures. There most ions with two or more negative charges don't bind their last electrons, which only the basis holds in. CCSD(T) is a composite estimate of its basis limit in a vacuum, with ωB97M-V's solvation energy added: Hartree–Fock in quadruple zeta, MP2's correlation extrapolated from triple and quadruple zeta (both by PySCF), and Psi4's DLPNO-CCSD(T) less its local MP2 in triple zeta, with its normal cut-offs, but for a tight one on pairs and looser ones on triples. The bases are jun-cc-pV(n+d)Z for H, B to F and Al to Cl, cc-pwCVnZ for the d block, and aug-cc-pwCVnZ less its highest diffuse shell for the heavier p block, with core potentials from Cu on. The d block's outer cores and the heavier p block's d shells are correlated, and other cores are frozen. On 14 small reactions of ours, the local approximation was 0.014 eV (0.6% of their mean size) from canonical CCSD(T) on average, and at most 0.04 eV (3%), and bound every complex a little too weakly.", "charges_and_bond_orders": "Charges, Wiberg's bond orders (both in intrinsic atomic orbitals) and frontier levels are ωB97M-V's in SMD. Atoms are numbered by their lines in that point's own structure, and angles are in degrees.", "free_energies": "A free energy adds to each method's energy the zero-point and thermal terms of a rigid rotor and harmonic oscillator, with Grimme's free-rotor entropy for soft modes, at 1 mol/L. Each state is the lowest arrangement that was found for it, with no symmetry number or entropy of conformers, so values are for one bond. Changes of conformer and of hydrogen bonds, the moves of protons away from an intermediate's centre or within the reactants' and products' complexes, and a metal's uptake of water are all taken to be fast.", "barriers_and_rates": "The barrier is the largest rise in free energy along the path, from the separate reactants, their complex, or any intermediate that is reached before that rise's top. B3LYP-D4, with estimated thermal terms, judges which minima off the path are so reached. But where such a minimum seemed deep enough to raise the barrier, and its way in lay within about 30 kJ/mol of that top, ωB97M-V at 25 °C settles it for all methods. Every method's barrier is along the path that is lowest by ωB97M-V, which needn't be its own lowest. Rates are Eyring's, with no tunnelling or recrossing. The continuum is that of pure water at 25 °C at every temperature, which is a rough stand-in for a hot or concentrated bath, and its own entropy is counted in the energy. Bringing molecules together costs a gas's entropy here, so a barrier from the separate reactants probably grows too fast with temperature, by roughly 15 kJ/mol in 100 K, and these rates give no reliable activation energy."}, "known_errors": "These calculations missed their check against measurements, in every method. On 31 measured rates of molecules in water, ωB97M-V's barriers are 13 kJ/mol (17%) off on average, which is over a hundredfold in rate. It orders 49 of 53 clearly different pairs of molecules' rates rightly, but its differences are about as far off as the measured ones are large. Against 19 etch rates of Si, Ge and their compounds, each taken as one site's barrier, it's 27 kJ/mol (30%) off, and orders only 16 of 21 clear pairs rightly, so it doesn't predict selectivities. Its 22 activation energies are 30 kJ/mol (51%) too low on average. No molecule tested an oxidation, fluoride's attack on Si, or any bond of Si or Ge but Si–O, and nothing tested HfO₂, ZrO₂, a low-k film or any III–V compound but AlN. For bonds of Ge, ωB97M-V rightly makes SiGe slower than Si in TMAH, but with a barrier 40 kJ/mol (46%) too high. That of Ge in H₂O₂ is 57 (83%) too high, which wrongly makes it slower than Si there, though it really etches far faster. In our oxidations by peroxides, ωB97M-V is on average 14 kJ/mol (about 12% of the barrier) above CCSD(T) at 100 highest saddles whose O–O is over 1.7 Å, by up to 49, but on average level with it at 292 shorter ones. So a barrier with a long O–O is probably too high, and its choice between two mechanisms with unlike O–O lengths is unreliable. The products' complex is the lowest oxidised form that was found, which may lie further steps beyond the last saddle. In our own tests, three new searches in place of the one, with an earlier and less thorough way of following them up, moved 102 barriers by 4 kJ/mol (6%) on average, 13 of them by over 10, and by at most 26. Converging and vibrating the structures again in a triple-zeta basis on every atom moved 21 smaller cases' barriers by 1.2 kJ/mol (1.4%) on average, and by at most 4. The forces leave out the grid's response. Adding it, on a finer grid, moved 34 structures' free energies by 0.3 kJ/mol on average (0.4% of a typical barrier), and by at most 3.", "separate_reactants": {"about": "The zero of every level is the cluster alone at 1 mol/L, and the etchant together with its waters at 1 mol/L, each in the continuum.", "cluster": {"centre": "Ge2", "centre's_charge": 0.15, "centre's_neighbours": [{"atoms": "Ge2–H7", "group": "H, which leaves", "length_ang": 1.546, "bond_order": 0.97, "charge": -0.08}, {"atoms": "Ge2–Ge1", "group": "GeH₃", "length_ang": 2.437, "bond_order": 0.99, "charge": 0.28, "angle_from_the_leaving_atom": 110}, {"atoms": "Ge2–Ge3", "group": "GeH₃", "length_ang": 2.437, "bond_order": 0.99, "charge": 0.28, "angle_from_the_leaving_atom": 110}, {"atoms": "Ge2–H8", "group": "H", "length_ang": 1.546, "bond_order": 0.97, "charge": -0.08, "angle_from_the_leaving_atom": 107}], "highest_filled_eV": -9.348, "lowest_empty_eV": 1.337}, "etchant_with_its_waters": {"molecules": "H₂O₂ + 6 H₂O", "highest_filled_eV": -10.468}}, "mechanism": "oxidation in one step", "lowest_path_found": [{"point": "the reactants' complex", "molecules": "Ge₃H₈ + H₂O₂ + 6 H₂O", "free_energy_at_25_C_kJ_per_mol": {"ωB97M-V": 25.3, "PBE0-D3(BJ)": 23.4, "r²SCAN-D4": 28.1, "LC-ωPBE-D3(BJ)": 21.4, "ωB97M-V in C-PCM": 48.3}, "energy_without_thermal_terms_by_ωB97M-V_kJ_per_mol": -28.1, "centre": "Ge2", "centre's_charge": 0.13, "centre's_neighbours": [{"atoms": "Ge2–H4", "group": "H, which leaves", "length_ang": 1.537, "bond_order": 0.96, "charge": -0.08}, {"atoms": "Ge2–Ge1", "group": "GeH₃", "length_ang": 2.434, "bond_order": 0.99, "charge": 0.27, "angle_from_the_leaving_atom": 110}, {"atoms": "Ge2–Ge3", "group": "GeH₃", "length_ang": 2.434, "bond_order": 1.0, "charge": 0.28, "angle_from_the_leaving_atom": 110}, {"atoms": "Ge2–H16", "group": "H", "length_ang": 1.547, "bond_order": 0.96, "charge": -0.07, "angle_from_the_leaving_atom": 107}]}, {"point": "saddle 1", "what": "Between the two ends of its descents, Ge2–O6 forms, H4–O8 forms, Ge2–H4 breaks, O5–O6 breaks and H25 moves from O8 to O5.", "unstable_mode_per_cm": "862i", "that_mode_mostly_changes": ["Ge2–H4", "O5–O6"], "free_energy_at_25_C_kJ_per_mol": {"ωB97M-V": 159.7, "PBE0-D3(BJ)": 127.3, "r²SCAN-D4": 89.0, "LC-ωPBE-D3(BJ)": 181.7, "ωB97M-V in C-PCM": 181.4}, "energy_without_thermal_terms_by_ωB97M-V_kJ_per_mol": 121.5, "centre": "Ge2", "centre's_charge": 0.19, "centre's_neighbours": [{"atoms": "Ge2–H4", "group": "H, which leaves", "length_ang": 1.666, "bond_order": 0.61, "charge": 0.05}, {"atoms": "Ge2–Ge1", "group": "GeH₃", "length_ang": 2.436, "bond_order": 0.99, "charge": 0.29, "angle_from_the_leaving_atom": 104}, {"atoms": "Ge2–Ge3", "group": "GeH₃", "length_ang": 2.44, "bond_order": 0.98, "charge": 0.29, "angle_from_the_leaving_atom": 104}, {"atoms": "Ge2–O6", "group": "OH(O)", "length_ang": 2.943, "bond_order": 0.13, "charge": -0.47, "hydrogen_bonds_accepted": 0, "angle_from_the_leaving_atom": 9}, {"atoms": "Ge2–H16", "group": "H", "length_ang": 1.545, "bond_order": 0.96, "charge": -0.06, "angle_from_the_leaving_atom": 105}], "other_changing_bonds": [{"atoms": "O5–O6", "length_ang": 1.784, "bond_order": 0.63}]}, {"point": "the products' complex", "molecules": "Ge₃H₈O + 7 H₂O", "free_energy_at_25_C_kJ_per_mol": {"ωB97M-V": -335.5, "PBE0-D3(BJ)": -332.3, "r²SCAN-D4": -334.5, "LC-ωPBE-D3(BJ)": -333.2, "ωB97M-V in C-PCM": -329.2}, "energy_without_thermal_terms_by_ωB97M-V_kJ_per_mol": -397.2, "centre": "Ge2", "centre's_charge": 0.56, "centre's_neighbours": [{"atoms": "Ge2–H4", "group": "H(O), which leaves", "length_ang": 2.414, "bond_order": 0, "charge": 0.38}, {"atoms": "Ge2–Ge1", "group": "GeH₃", "length_ang": 2.441, "bond_order": 0.96, "charge": 0.26}, {"atoms": "Ge2–Ge3", "group": "GeH₃", "length_ang": 2.435, "bond_order": 0.98, "charge": 0.28}, {"atoms": "Ge2–O6", "group": "OH", "length_ang": 1.846, "bond_order": 0.71, "charge": -0.82, "hydrogen_bonds_accepted": 2}, {"atoms": "Ge2–H16", "group": "H", "length_ang": 1.548, "bond_order": 0.93, "charge": -0.09}]}], "barrier": {"at_25_C_kJ_per_mol": {"ωB97M-V": 159.7, "PBE0-D3(BJ)": 127.3, "r²SCAN-D4": 89.0, "LC-ωPBE-D3(BJ)": 181.7, "ωB97M-V in C-PCM": 181.4}, "range_over_the_methods_kJ_per_mol": 92.7, "that_range_as_percent_of_ωB97M-V's_barrier": 58, "by_ωB97M-V_it_runs": "from the separate reactants to saddle 1", "its_parts_by_ωB97M-V_kJ_per_mol": {"energy_in_a_vacuum": 128.6, "the_continuum": -7.1, "zero_point_energy": -10.0, "thermal_enthalpy": 5.2, "minus_T_times_entropy": 42.9}, "the_same_rise_by_the_structures'_B3LYP-D4_kJ_per_mol": 121.7}, "rates": [{"celsius": 25, "barrier_by_ωB97M-V_kJ_per_mol": 159.7, "log10_of_the_rate_per_second_with_1_mol_per_L_of_etchant": {"ωB97M-V": -15.2, "PBE0-D3(BJ)": -9.5, "r²SCAN-D4": -2.8, "LC-ωPBE-D3(BJ)": -19.0, "ωB97M-V in C-PCM": -19.0}, "log10_of_the_dilute_rate_constant_from_the_separate_reactants_by_ωB97M-V_L_per_mol_s": -15.2}, {"celsius": 80, "barrier_by_ωB97M-V_kJ_per_mol": 168.5, "log10_of_the_rate_per_second_with_1_mol_per_L_of_etchant": {"ωB97M-V": -12.1, "PBE0-D3(BJ)": -7.3, "r²SCAN-D4": -1.6, "LC-ωPBE-D3(BJ)": -15.3, "ωB97M-V in C-PCM": -15.3}}], "net_reaction": {"about": "That bond's reaction with the neutral reagent, between separate molecules in the continuum with no explicit water, each at 1 mol/L but for water, which is pure. The path's own products may differ from these, as by taking up water. Against eight measured equilibria, ωB97M-V's net reactions are 28 kJ/mol (109%) too favourable for the four in which HF replaces a borate's OH, and 6 (47%) off on average for the rest.", "smiles": "OO + [GeH3][GeH2][GeH3] >> O + [OH][GeH]([GeH3])[GeH3]", "free_energy_at_25_C_kJ_per_mol": {"ωB97M-V": -351.1, "PBE0-D3(BJ)": -346.7, "r²SCAN-D4": -348.1, "LC-ωPBE-D3(BJ)": -351.4, "CCSD(T)": -360.8, "ωB97M-V in C-PCM": -342.4}, "energy_without_thermal_terms_by_ωB97M-V_kJ_per_mol": -367.5}, "starts_in_the_search": 8208, "doubts": ["Some of these results are doubtful; see the notes after them."], "series": ["Ge–H, with H or GeH₃ on the centre, in which what changes is the number of GeH₃ groups on the centre", "MH–H with two M′H₃ groups, in which what changes is the elements M and M′", "GeH(GeH₃)₂–H with each etchant"], "structures_ang": {"the separate cluster": ["Ge 0.078 -1.775 1.013", "Ge -0.942 0.286 0.205", "Ge 0.616 1.564 -1.163", "H 1.325 -1.458 1.865", "H -0.905 -2.591 1.881", "H 0.518 -2.656 -0.175", "H -2.202 -0.053 -0.624", "H -1.400 1.145 1.406", "H -0.028 2.865 -1.689", "H 1.074 0.728 -2.376", "H 1.867 1.945 -0.344"], "the reactants' complex": ["Ge 1.157 2.163 2.373", "Ge 0.710 1.605 0.046", "Ge -1.092 2.964 -0.866", "H 0.344 0.117 -0.073", "O 0.682 -2.962 -0.215", "O 1.915 -3.066 -0.951", "O -0.388 -0.181 -3.299", "O -1.086 -0.870 2.938", "O 1.327 -1.770 2.068", "O 2.126 -0.875 -2.482", "O -1.494 -1.765 -1.350", "O -2.655 -0.393 0.747", "H 2.166 1.175 2.999", "H 1.743 3.586 2.488", "H -0.140 2.115 3.209", "H 1.995 1.831 -0.784", "H -1.334 2.659 -2.362", "H -0.774 4.467 -0.732", "H -2.410 2.685 -0.110", "H 0.952 -2.498 0.635", "H 1.939 -2.227 -1.499", "H -0.597 0.743 -3.089", "H -0.872 -0.713 -2.621", "H -1.650 -0.667 2.148", "H -0.973 -0.019 3.388", "H 0.463 -1.409 2.401", "H 1.876 -0.985 1.913", "H 1.238 -0.568 -2.798", "H 2.461 -0.140 -1.944", "H -2.063 -2.476 -1.682", "H -2.252 -0.861 -0.023", "H -2.624 0.548 0.513", "H -0.691 -2.215 -0.984"], "saddle 1": ["Ge 0.529 2.954 1.597", "Ge -0.968 2.302 -0.210", "Ge -3.296 1.944 0.428", "H -0.445 0.783 -0.653", "O 1.353 -1.708 -1.103", "O 0.389 -0.223 -0.876", "O 2.462 1.394 -1.478", "O -0.967 -2.916 -1.729", "O 1.446 -2.006 1.641", "O 3.837 -0.947 -1.866", "O -0.989 -0.896 2.227", "O -2.574 -1.828 0.200", "H 0.450 1.892 2.711", "H 1.984 3.051 1.097", "H 0.106 4.319 2.177", "H -0.815 3.176 -1.474", "H -3.981 0.995 -0.576", "H -4.044 3.291 0.442", "H -3.351 1.315 1.832", "H 1.432 -1.886 -0.131", "H 2.745 1.844 -0.667", "H 1.165 0.377 -1.099", "H 3.134 0.689 -1.641", "H -0.868 -3.875 -1.631", "H -0.069 -2.536 -1.525", "H 0.566 -1.626 1.893", "H 1.434 -2.914 1.979", "H 2.941 -1.312 -1.636", "H 3.981 -1.186 -2.794", "H -1.578 -1.165 1.477", "H -0.894 0.065 2.144", "H -3.102 -1.145 -0.241", "H -2.013 -2.223 -0.515"], "the products' complex": ["Ge -0.296 2.389 2.915", "Ge 1.379 2.256 1.144", "Ge 1.205 3.926 -0.620", "H 0.977 -0.107 0.851", "O 1.300 -3.050 -0.652", "O 1.031 0.680 0.247", "O 1.553 -0.616 -2.047", "O -1.620 0.565 -0.549", "O 0.726 -1.613 1.680", "O -1.112 -1.098 -2.757", "O -1.474 -3.253 -0.983", "O -2.019 -1.545 1.096", "H -0.218 1.138 3.814", "H -0.076 3.643 3.784", "H -1.702 2.458 2.287", "H 2.816 2.123 1.703", "H -0.237 3.954 -1.163", "H 2.167 3.584 -1.775", "H 1.558 5.320 -0.068", "H 1.484 -2.262 -1.210", "H -0.678 0.689 -0.281", "H 1.458 -0.022 -1.257", "H 2.308 -0.282 -2.554", "H -1.992 -0.714 0.548", "H -1.552 0.056 -1.389", "H 0.998 -2.192 0.928", "H -0.255 -1.630 1.642", "H -0.149 -0.939 -2.647", "H -1.281 -1.920 -2.248", "H -2.037 -4.036 -1.076", "H -1.802 -2.767 -0.188", "H -2.813 -1.486 1.648", "H 0.352 -3.247 -0.822"]}, "notes_on_the_results": {"doubts": ["The structures' own method gives a barrier 38 kJ/mol lower, so ωB97M-V's own saddle may lie elsewhere."]}, "run_times": ["search by a learned potential (OrbMol-v2) plus a model of solvation (33 atoms): 1,026 s on 32 vCPUs (AMD EPYC).", "convergence of saddles, with the descents to their ends, by B3LYP-D4 in C-PCM water, in PySCF (33 atoms): 4,237 s on 16 vCPUs (AMD EPYC).", "relaxation of the lowest candidates by B3LYP-D4 in C-PCM water, in PySCF, 2 runs (33 atoms): 625 to 971 s each on 16 vCPUs (AMD EPYC).", "vibrations by B3LYP-D4 in C-PCM water, in PySCF, 3 runs (33 atoms): 995 to 1,601 s each on 32 vCPUs (AMD EPYC).", "search by a learned potential (OrbMol-v2) plus a model of solvation, 3 runs (11 to 22 atoms): 18 to 848 s each on 16 vCPUs (AMD EPYC).", "relaxation of the lowest candidates by B3LYP-D4 in C-PCM water, in PySCF, 4 runs (3 to 12 atoms): 17 to 58 s each on 4 vCPUs (AMD EPYC).", "vibrations by B3LYP-D4 in C-PCM water, in PySCF, 3 runs (3 to 11 atoms): 7 to 227 s each on 4 vCPUs (AMD EPYC).", "relaxation of the lowest candidates by B3LYP-D4 in C-PCM water, in PySCF (22 atoms): 221 s on 8 vCPUs (AMD EPYC).", "vibrations by B3LYP-D4 in C-PCM water, in PySCF, 2 runs (12 to 22 atoms): 214 to 332 s each on 16 vCPUs (AMD EPYC).", "search by a learned potential (OrbMol-v2) plus a model of solvation, 2 runs (3 to 4 atoms): 10 to 60 s each on 4 vCPUs (AMD EPYC).", "def2-TZVPD single points in PySCF, in four functionals in SMD water, and in ωB97M-V also in C-PCM and a vacuum, 3 runs (33 atoms): 792 to 1,204 s each on 8 vCPUs (AMD EPYC, Intel Xeon).", "def2-TZVPD single points in PySCF, in four functionals in SMD water, and in ωB97M-V also in C-PCM and a vacuum, 5 runs (3 to 22 atoms): 18 to 386 s each on 4 vCPUs (AMD EPYC, Intel Xeon)."]}